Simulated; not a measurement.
{"material": "amorphous La₂₉Hf₂₆Al₂₄Zr₂₁ oxynitride with 6% N", "nominal_atomic_percent": {"Al": 8.94, "Hf": 9.69, "La": 10.8, "N": 3.76, "O": 58.98, "Zr": 7.82}, "how_its_cells_were_made": "The learned potential PET-MAD-S 1.6 cooled 6 melts of about 101 atoms (starting temperature 4300 to 4500 K) at 95 to 99 K/ps, with its pressure corrected to DFT's, to 45% of their starting temperature, and then to 300 K in a few ps. VASP, in r²SCAN+rVV10 without spin, then relaxed each glass's atoms and volume at 0 K. Springs kept the hot anions from pairing. So fast a quench leaves more disorder than a real glass has, and the composition may really crystallise or unmix.", "cell": "Number 2 of 6. One cell's values scatter about the glass's.", "atoms_in_the_cell": {"Al": 9, "Hf": 10, "La": 11, "N": 4, "O": 60, "Zr": 8}, "structure": {"method": "A learned potential's quench, last relaxed in r²SCAN+rVV10 by our DFT code.", "cubic_cell_side_angstrom": 11.198, "positions_angstrom": {"Al": [[8.64, 7.52, 1.79], [8.78, 1.14, 9.53], [8.39, 4.67, 4.18], [11.2, 3.49, 8.98], [0.72, 9.75, 2.0], [9.34, 9.78, 11.16], [2.61, 1.61, 8.8], [6.16, 11.12, 8.69], [5.57, 9.08, 7.34]], "Hf": [[3.41, 1.83, 2.71], [5.61, 1.81, 10.92], [4.61, 3.29, 7.45], [8.41, 8.12, 4.9], [9.77, 0.05, 4.16], [6.44, 2.3, 4.15], [5.46, 7.55, 4.35], [3.28, 5.22, 4.64], [2.17, 9.36, 8.28], [2.58, 3.94, 10.9]], "La": [[0.46, 7.37, 10.57], [6.13, 10.3, 2.3], [1.14, 2.7, 5.36], [11.06, 5.97, 6.91], [3.4, 7.16, 1.58], [0.34, 1.29, 0.42], [9.06, 4.86, 10.96], [6.5, 8.09, 10.5], [7.2, 5.84, 7.16], [8.96, 2.56, 6.93], [1.99, 8.91, 4.7]], "N": [[6.93, 8.7, 3.67], [7.99, 8.98, 0.88], [7.68, 3.61, 2.83], [1.43, 2.65, 9.75]], "O": [[4.89, 5.86, 3.25], [7.04, 1.31, 9.32], [10.14, 0.88, 2.35], [2.38, 11.15, 9.35], [5.3, 6.57, 8.62], [0.19, 10.15, 3.64], [9.97, 3.02, 0.83], [7.84, 0.89, 3.68], [0.06, 3.33, 7.24], [4.02, 8.55, 7.95], [2.15, 2.74, 1.35], [9.31, 0.35, 10.95], [5.36, 10.86, 7.1], [9.64, 2.68, 9.36], [9.13, 4.8, 7.3], [5.0, 0.68, 3.89], [7.58, 3.55, 5.37], [4.51, 3.62, 0.13], [6.96, 1.05, 1.01], [9.55, 8.83, 9.65], [2.02, 5.0, 6.19], [5.23, 6.13, 0.37], [6.88, 9.47, 8.51], [2.0, 10.88, 1.44], [3.04, 3.33, 4.11], [9.11, 0.26, 8.05], [6.27, 8.02, 6.18], [7.58, 6.17, 4.72], [11.02, 5.2, 9.48], [5.36, 2.15, 5.97], [4.66, 9.04, 0.74], [3.62, 4.66, 8.92], [7.6, 6.1, 1.62], [9.54, 7.8, 3.3], [6.29, 3.81, 8.31], [4.11, 8.73, 3.48], [6.91, 3.64, 0.05], [1.28, 8.11, 2.26], [2.46, 0.84, 4.28], [2.74, 10.28, 6.47], [5.15, 3.01, 2.73], [10.16, 4.95, 4.15], [7.43, 6.0, 9.76], [9.04, 7.62, 6.89], [4.7, 4.97, 6.32], [4.27, 0.9, 1.01], [2.04, 5.75, 0.2], [10.96, 9.66, 0.58], [9.07, 9.94, 5.57], [10.2, 6.61, 1.16], [4.3, 2.05, 9.18], [2.88, 1.92, 7.03], [0.28, 9.43, 7.6], [2.34, 8.81, 10.37], [5.18, 10.94, 10.13], [3.62, 7.16, 5.57], [1.98, 5.83, 3.26], [0.34, 7.32, 4.97], [1.75, 7.25, 8.16], [10.34, 1.49, 5.28]], "Zr": [[3.94, 0.57, 5.72], [3.43, 10.4, 11.15], [8.55, 2.0, 1.78], [5.61, 4.97, 9.92], [0.02, 6.46, 3.19], [6.13, 4.68, 1.81], [9.51, 9.48, 7.73], [3.54, 6.45, 7.58]]}}, "density": {"method": "The volume that VASP's r²SCAN+rVV10 gave after the learned potential's quench.", "known_error": "It was 4% from the measured density (root mean square) in 45 oxide glasses and dense films.", "g_per_cm3": 6.27}, "thermal_conductivity": {"method": "Calculated by the harmonic theory of Allen and Feldman, in r²SCAN+rVV10 without spin, by our plane-wave PAW DFT code. That relaxed the cell's atoms again at its volume, to 0.003 eV/Å, and found its force constants by perturbation theory, at 500 eV and Γ. They were interpolated to 4×4×4 wavevectors, with the long-ranged forces of the Born charges. A mode's diffusivity sums its couplings to the others by the heat flux, and we gave that sum's delta function a Gaussian's standard deviation of 1.1 meV, which is four spacings of the lower half of the modes. The modes have Bose–Einstein statistics, and the structure is frozen at every temperature. Anharmonicity, the long free paths of sound waves, any electrons' heat and a film's interfaces are left out.", "known_error": "It usually reads low, and it failed its check on films. For about 55 bulk oxide glasses at room temperature, it gave a median 0.8 of the measured value, and 0.65 to 1.1 for eight in ten. About a quarter of those were measured as diffusivities, which we multiplied by our own heat capacities. For 19 oxide and nitride films the median was 0.8 too, but that range was 0.5 to 1.6, and it predicted the changes between one laboratory's films no better than assuming none. In–Zn and In–Ga–Zn oxides read 0.45 to 0.75, and no oxide of Hf or Zr could be checked. Other temperatures are nearly unchecked, and the cold values can be much lower still, as Si₃N₄'s was at 100 K.", "at_300_k_w_per_m_k": 0.794, "along_x_y_and_z_at_300_k_w_per_m_k": [0.813, 0.799, 0.77], "by_temperature_w_per_m_k": {"100 K": 0.384, "150 K": 0.538, "200 K": 0.653, "250 K": 0.735, "300 K": 0.794, "400 K": 0.867, "500 K": 0.907, "600 K": 0.931}}, "dielectric_response": {"method": "Perturbation theory in r²SCAN+rVV10 by our DFT code, on a shifted 2×2×2 mesh, with the ions' part from the harmonic modes at Γ. One soft mode can dominate that part in a cell.", "known_error": "These weren't themselves checked against measurements. In 356 oxide cells both constants were a median 2% above those of a method in VASP, whose static constant erred by about 25% against measured oxides. That one was 1.6 to 1.8 times too high for five of nine films with much La or Zr, and only 0.4 to 0.6 of the four highest measured constants, those of Nb₂O₅, SrTa₂O₆, LaLuO₃ and a bismuth borate.", "electronic_dielectric_constant": 4.11, "static_dielectric_constant": 19.0, "mean_born_charges_e": {"Al": 2.78, "Hf": 4.71, "La": 4.18, "N": -2.82, "O": -2.43, "Zr": 4.84}}, "run_times": ["r²SCAN+rVV10 relaxation, perturbation theory with a field and Allen–Feldman sums in our DFT code (102 atoms): 763 s on 16 vCPUs (AMD EPYC)."]}